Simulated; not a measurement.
{"formula": "Na2RaU2O7", "space_group": "I4/mmm", "property": "Bader charges", "method": {"name": "r²SCAN+U (U = 1 eV on uranium), with Bader's analysis of the density", "program": "our DFT code", "known_error": "In our tests on over 100 crystals, our DFT code's and VASP's mean charges of an element differed by 0.01 e in the median, and by about 0.3 e at most, in perchlorates, where our DFT code's match a calculation with all the electrons."}, "notes": ["A Bader charge is not an oxidation state: in a salt it's usually smaller, and in an alloy it also counts how the atoms share the space.", "Our own script averages the atoms' charges, and gives any maximum of the density on a bond between two like atoms of a non-metal or metalloid to those atoms.", "The values leave out spin–orbit coupling.", "The remaining notes are on the crystal's structure and ground state.", "Nearly all the compounds of Ra from which the hull is built are copies of like elements' compounds, so a missing competing phase is likelier than usual.", "The ground state's moments on uranium are the spins alone, without the orbital moments that spin–orbit coupling brings. The real moments on uranium, and their order, may be quite different, or they may vanish.", "In our tests on UO₂, CeO₂ and CeF₃, the gap in r²SCAN+U was about 1 to 3 eV too narrow (against the measured gaps in Chen and Kaltsoyannis, J. Phys. Chem. C 126, 11426, 2022; Lukens et al., Chemical Science, 2023; and Itoh et al., Journal of Luminescence, 2009).", "With spin–orbit coupling a gap in r²SCAN+U is usually too narrow, so it needn't be nearer the real one than the gap without.", "r²SCAN+U can choose the wrong magnetic order, or give one to a crystal that really has none."], "values": {"mean_charges_e": {"Na": 0.87, "Ra": 1.63, "U": 2.8, "O": -1.28}, "mean_basin_volumes_Å3": {"Na": 8.8, "Ra": 25.8, "U": 15.7, "O": 16.8}}, "structure": {"cell": {"a": 4.394, "c": 19.942}, "sites": [["Na", "4d", 0, 0.5, 0.25], ["Ra", "2a", 0, 0, 0], ["U", "4e", 0, 0, 0.389], ["O", "2b", 0, 0, 0.5], ["O", "4e", 0, 0, 0.2886], ["O", "8g", 0, 0.5, 0.1023]], "relaxed_in": "r²SCAN+U (U = 1 eV on uranium)", "starting_structure": "a guess, made by putting other elements into another crystal's structure, with its cell estimated from like compounds, by learned potentials and a fit to DFT's volumes"}, "ground_state": {"method": "r²SCAN+U", "program": "our DFT code", "energy_above_hull_meV_per_atom": 3, "magnetic_order": "antiferromagnetic"}, "run_times": {"this_property": ["Our DFT code, r²SCAN+U single point with Bader charges (24 atoms, 100 k-points, spin-polarised): 90 s on 16 vCPUs (Intel Xeon)."]}}